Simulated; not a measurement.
{"formula": "Ba3SrBi2S", "space_group": "Immm", "property": "refractive index and optical absorption", "method": {"name": "r²SCAN with spin–orbit coupling, by independent particles, with the shift that would give HSE06's gap without the coupling, and without excitons, local fields or phonons", "program": "dft", "known_error": "In our tests it missed 15 measured gaps of compounds of Tl, Pb or Bi by 0.4 eV on average, mostly too low, and eight refractive indices were 4% too high."}, "notes": ["Each transition is smeared by 0.1 eV, which limits how well an onset is placed.", "The remaining notes are on the crystal's structure and ground state.", "The ground state's two gaps alone don't show whether spin–orbit coupling has inverted the bands.", "Without spin–orbit coupling, the gap in r²SCAN+rVV10 of a compound of Pb, Bi or Po can be far wider than the real one, as it is in PbTe and Bi₂Te₃.", "With spin–orbit coupling a gap in r²SCAN+rVV10 is usually too narrow, unless the bands are inverted, so it needn't be nearer the real one than the gap without."], "structure": {"cell": {"a": 5.567, "b": 5.757, "c": 18.362}, "sites": [["Ba", "2a", 0, 0, 0], ["Ba", "4j", 0.5, 0, 0.324], ["Sr", "2c", 0.5, 0.5, 0], ["Bi", "4j", 0.5, 0, 0.1323], ["S", "2d", 0.5, 0, 0.5]], "relaxed_in": "r²SCAN+rVV10", "starting_structure": "a calculated one from the Alexandria database"}, "values": {"refractive_index_at_long_wavelengths": 3.16, "electronic_permittivity": 9.98, "refractive_index_at_589_nm": 3.31, "refractive_index_at_589_nm_by_polarisation": {"along a": 3.2, "along b": 3.28, "along c": 3.46}, "birefringence_at_long_wavelengths": 0.247, "birefringence_at_589_nm": 0.261, "abbe_number": null, "onset_of_direct_absorption_at_1_per_μm_eV": 0.81, "onset_above_band_gap_eV": 0.21, "onset_of_direct_absorption_at_10_per_μm_eV": 1.39, "direct_absorption_at_589_nm_per_μm": 26, "efficiency_of_an_ideal_solar_cell_0.5_μm_thick_by_direct_absorption_percent": 17.3}, "ground_state": {"method": "r²SCAN+rVV10", "program": "dft", "energy_above_hull_meV_per_atom": 79, "magnetic_order": "none"}, "notes_on_the_results": {"notes": ["Every transition is moved up by 0.16 eV, which without the coupling would make the least direct gap 1.06 eV, as in HSE06. The coupling narrows r²SCAN's least direct gap by 0.35 eV, to 0.54 eV, which the shift makes 0.70 eV. It narrows r²SCAN's band gap by 0.43 eV, and the same change turns the 1.04 eV in HSE06 into 0.60 eV.", "Some polarisation reaches 1 per μm at 0.77 eV, and at 0.88 eV all of them do, a spread of 0.11 eV. By axis, it is first reached at 0.77 eV along a, 0.79 eV along b and 0.88 eV along c.", "Up to 8 eV, the mean ε₂, smoothed by 0.1 eV, has a peak of 9.7 at 3.3 eV.", "Light of 589 nm lies above the direct gap, so the index there is the real part of a complex one, which we haven't tested and which can change fast with the wavelength. The mean index doesn't rise from 656 nm to 486, where it is 3.37 and 2.90, so it has no Abbe number.", "Sunlight (AM1.5G) offers 62.1 mA/cm² above the band gap of 0.60 eV, of which a film 500 nm thick on a mirror, with no reflection at its front, absorbs 56.5 by direct transitions. With only the radiative loss of a perfect absorber with that gap, a film's efficiency would be 17.3%.", "Without the coupling, by the same functional and shift, absorption would reach 1 per μm at 1.19 eV, which is 0.15 eV above its band gap of 1.04 eV; the spread between polarisations would be 0.19 eV; at 589 nm the absorption would be 24 per μm and the index 3.57; a film's efficiency would be 28.3%."]}, "run_times": {"this_property": ["r²SCAN single point, 2 runs (7 atoms): 7 s (32 k-points) and 16 s (147 k-points) on 4 vCPUs (AMD EPYC).", "r²SCAN single point with band energies, 2 runs (7 atoms, 72 k-points): 13 s (bands at 11 k-points) and 20 s (bands at 94 k-points) on 4 vCPUs (AMD EPYC).", "HSE06 single point with band energies (7 atoms, 64 k-points, bands at 2 k-points): 21 s on 16 vCPUs (AMD EPYC).", "r²SCAN+SOC single point with band energies (7 atoms, 64 k-points, with a search for the band edges over many further k-points): 14 s on 16 vCPUs (AMD EPYC).", "r²SCAN+SOC ground state and band symmetries (7 atoms, 6×6×6 k-mesh): 46 s on 16 vCPUs (AMD EPYC).", "r²SCAN+SOC single point with independent-particle optics (7 atoms, 128 k-points, 3,456-point k-mesh for the optics, 216 bands): 9.1 min on 16 vCPUs (AMD EPYC).", "r²SCAN single point with independent-particle optics (7 atoms, 128 k-points, 3,456-point k-mesh for the optics, 108 bands): 55 s on 16 vCPUs (AMD EPYC).", "r²SCAN single point with independent-particle optics (7 atoms, 144 k-points, 108 bands, k·p interpolation between the k-points): 87 s on 4 vCPUs (AMD EPYC).", "Together these used 3.2 vCPU-hours."]}}